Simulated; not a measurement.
{"formula": "HfRhAuZn", "space_group": "I-4m2", "property": "plasma frequency and Fermi velocity", "method": {"name": "r²SCAN", "program": "The DFT code and BoltzTraP2 26.3.1", "known_error": "In our tests on 28 metals, its plasma frequencies missed the measured ones by 13% in the median and were mostly too high, most of all in the magnets Fe and FeSn, at 1.7 and 2.6 times the measured."}, "notes": ["BoltzTraP2 interpolated the bands from 5169 irreducible k-points. The sums over the Fermi surface are at 300 K, without spin–orbit coupling. The plasma frequency is Drude's, unscreened. All electrons are taken to have one mean free path λ, which isn't calculated. Correlations that make electrons heavier are left out."], "structure": {"cell": {"a": 4.053, "c": 7.811}, "sites": [["Hf", "2a", 0, 0, 0], ["Rh", "2c", 0, 0.5, 0.25], ["Au", "2d", 0, 0.5, 0.75], ["Zn", "2b", 0, 0, 0.5]], "relaxed_in": "r²SCAN", "starting_structure": "a calculated one from the Alexandria database"}, "values": {"plasma_frequency_eV": 1.91, "rms_fermi_velocity_1e5_m_per_s": 4.66, "resistivity_times_mean_free_path_1e-16_ohm_m2": 69.1, "lowest_plasma_frequency_eV": 1.9, "highest_plasma_frequency_eV": 1.92, "resistivity_times_mean_free_path_along_best_axis_1e-16_ohm_m2": 59.1, "resistivity_times_mean_free_path_along_worst_axis_1e-16_ohm_m2": 75.4}, "ground_state": {"method": "r²SCAN", "program": "dft", "energy_above_hull_meV_per_atom": 75, "magnetic_order": "none"}, "notes_on_the_results": {"notes": ["The plasma frequency is 1.92 eV in the ab plane and 1.90 along c, with a root mean square of 1.91. On their own k-mesh, these sums have 0.10 states per eV and atom at the Fermi level.", "The resistivity times λ is 75.4 × 10⁻¹⁶ Ω m² in the ab plane and 59.1 along c, with a harmonic mean of 69.1.", "The remaining notes are on the crystal's structure and ground state.", "Spin–orbit coupling takes the ground state's density of states at the Fermi level from 0.12 to 0.07 per eV per atom."]}, "run_times": {"this_property": ["r²SCAN single point with band energies, 7 runs (4 atoms, 800 k-points): from 13 s (bands at 105 k-points) to 57 s (bands at 657 k-points) on 4 vCPUs (Intel Xeon), summing to 3.7 min.", "r²SCAN single point with band energies, 3 runs (4 atoms, 800 k-points): from 15 s (bands at 1,881 k-points) to 26 s (bands at 2,585 k-points) on 16 vCPUs (AMD EPYC), summing to 64 s.", "BoltzTraP2, band interpolation and Boltzmann transport, 4 runs (4 atoms, 4 bands): from 6 s (105 irreducible k-points) to 29 s (1,881 irreducible k-points) on 4 vCPUs (AMD EPYC), summing to 49 s.", "BoltzTraP2, band interpolation and Boltzmann transport (4 atoms, 4 bands, 5,169 irreducible k-points): 2.3 min on 32 vCPUs (AMD EPYC).", "Together these used 1.8 vCPU-hours."]}}